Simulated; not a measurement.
{"formula": "FeSb4", "space_group": "C222_1", "property": "spin–orbit splittings at the band edges", "method": {"name": "r²SCAN with spin–orbit coupling", "program": "dft", "known_error": "In our tests on 11 semiconductors with no atom heavier than tellurium, r²SCAN's split-off energies were typically 5% under the measured ones (in Carrier and Wei, arXiv:cond-mat/0403409), while its gaps are usually too narrow, and its spin splittings have had only one test against measurement (Sakano et al., arXiv:1205.3005)."}, "notes": ["The bands, and so the gap, were made self-consistent with spin–orbit coupling, with no atom moved.", "Coordinates of k are in the reciprocal axes of the conventional cell.", "The remaining notes are on the crystal's structure and ground state.", "r²SCAN puts the magnetic metals Cr, Fe and Co too low in energy beside many of their compounds, so one that has been made can seem unstable, most of all where that element is among its competing phases."], "caution": "The crystal's structure or ground state is in some doubt; see the notes after the results.", "values": {"r²SCAN_gap_without_the_coupling_eV": 0.45, "r²SCAN_gap_with_the_coupling_eV": 0.38, "valence_top_at": "near k = (0.56, 0, 0)", "conduction_bottom_at": "near k = (0.12, 1, 0.24)", "valence_spin_splitting_meV": 110, "conduction_spin_splitting_meV": 59}, "structure": {"cell": {"a": 6.025, "b": 12.193, "c": 6.576}, "sites": [["Fe", "4b", 0, 0.1854, 0.25], ["Sb", "8c", 0.185, 0.1955, 0.6098], ["Sb", "8c", 0.2313, 0.4714, 0.7095]], "relaxed_in": "r²SCAN", "starting_structure": "a guess, made by putting other elements into another crystal's structure, and relaxing or resizing it with learned potentials"}, "ground_state": {"method": "r²SCAN", "program": "dft", "energy_above_hull_meV_per_atom": 116, "magnetic_order": "none"}, "notes_on_the_results": {"notes": ["Without the coupling, neither edge is a threefold level that lies clear of the other bands, so no split-off energy is given.", "Spins at the valence edge: the band's two branches lie 109 meV apart, with their spins along [1 0 0]. The edge is a valley away from the k-points at which time reversal makes them meet, so it has no linear coefficient. Of such points the band comes nearest to the edge at the zone-boundary point k = (0.5, 0.5, 0), 86 meV lower, near which its branches part by 2αk, with α of 0.14 eV Å roughly along [1 0 0] and under 0.05 across it.", "Spins at the conduction edge: the band's two branches lie 59 meV apart. The edge is a valley away from the k-points at which time reversal makes them meet, so it has no linear coefficient. Of such points the band comes nearest to the edge at the zone-boundary point k = (0, 1, 0.5), 83 meV higher, near which its branches part by 2αk, with α of 0.87 eV Å along [0 0 1] and next to nothing across it.", "The remaining notes are on the crystal's structure and ground state.", "In r²SCAN, a gap as narrow as this crystal's is often half the real one, or less."]}, "run_times": {"this_property": ["r²SCAN+SOC single point with band energies (10 atoms, 72 k-points, with a search for the band edges over many further k-points): 51 s on 16 vCPUs (AMD EPYC)."]}}